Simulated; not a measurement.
{"formula": "Li2CaPbF8", "space_group": "I-4", "property": "electric field gradients and quadrupole couplings", "method": {"name": "r²SCAN", "program": "dft", "known_error": "In our tests on 74 crystals, 83 quadrupole couplings of various elements lay typically 10% from the measured ones, and within 25% four times in five, though small ones can be far off."}, "notes": ["The gradients are for atoms at rest. Vzz is the tensor's principal value of largest size. A coupling is the size of eQVzz/h, for the isotope's tabulated quadrupole moment Q (Stone, IAEA, INDC(NDS)-0833, 2021). A site's number counts its element's sites in the structure's order.", "Spin–orbit coupling is left out, which can move the gradients at and beside Pb. In our tests it moved some heavy elements' by next to nothing, and Bi's in Bi₂Se₃ by over half.", "We haven't compared a gradient at Pb with measurement, so the known error doesn't cover it.", "The remaining notes are on the crystal's structure and ground state.", "The gap of a halide in r²SCAN is typically 25 to 35% too narrow, by our tests."], "values": {"sites": {"Li1": {"Vzz_1e21_V_per_m2": 0.051, "asymmetry": 0.0, "Vzz_axis": "along c", "isotope": "7Li", "quadrupole_coupling_size_MHz": 0.049, "highest_NQR_line_MHz": 0.025}, "Li2": {"Vzz_1e21_V_per_m2": 0.173, "asymmetry": 0.0, "Vzz_axis": "along c", "isotope": "7Li", "quadrupole_coupling_size_MHz": 0.167, "highest_NQR_line_MHz": 0.084}, "Ca": {"Vzz_1e21_V_per_m2": -0.89, "asymmetry": 0.0, "isotope": "43Ca", "quadrupole_coupling_size_MHz": 0.879, "highest_NQR_line_MHz": 0.188}, "Pb": {"Vzz_1e21_V_per_m2": -3.5, "asymmetry": 0.0}, "F1": {"Vzz_1e21_V_per_m2": 9.58, "asymmetry": 0.31}, "F2": {"Vzz_1e21_V_per_m2": 11.4, "asymmetry": 0.28}}}, "structure": {"cell": {"a": 5.14, "c": 10.65}, "sites": [["Li", "2a", 0, 0, 0], ["Li", "2c", 0, 0.5, 0.25], ["Ca", "2b", 0, 0, 0.5], ["Pb", "2d", 0, 0.5, 0.75], ["F", "8g", 0.1529, 0.2817, 0.9124], ["F", "8g", 0.1785, 0.7807, 0.3246]], "relaxed_in": "r²SCAN", "starting_structure": "a calculated one from the Alexandria database"}, "ground_state": {"method": "r²SCAN", "program": "dft", "energy_above_hull_meV_per_atom": 5, "magnetic_order": "none"}, "run_times": {"this_property": ["r²SCAN single point with electric field gradients (12 atoms, 256 k-points): 33 s on 4 vCPUs (Intel Xeon)."]}}